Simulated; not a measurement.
{"formula": "Ba4Cu3Ge20", "space_group": "Pm-3n", "property": "relaxed structure and ground state", "method": {"name": "LDA", "program": "dft", "in_general": "The crystal is relaxed with density functional theory in a plane-wave PAW code, using LDA, the local density approximation, with spin. DFT starts from a learned potential's guess (PET-MAD or PET-OMat) where that lies near the starting structure, and from the starting structure too where the guess goes far. A few collinear magnetic orders are tried wherever a moment survives, and the relaxation keeps the starting symmetry unless such an order lowers it. All this is at 0 K, for perfectly ordered crystals, without zero-point energy, spin–orbit coupling, a Hubbard U or long-range dispersion forces.", "caveats": ["Its PAW files were made for PBE, and in tests two programs' LDA formation energies typically differed by 0.01 eV per atom, and by 0.02 in oxides."]}, "structure": {"cell": {"a": 10.507}, "sites": [["Ba", "2a", 0, 0, 0], ["Ba", "6c", 0.25, 0, 0.5], ["Cu", "6d", 0.25, 0.5, 0], ["Ge", "16i", 0.183, 0.183, 0.183], ["Ge", "24k", 0, 0.1197, 0.3183]], "relaxed_in": "LDA", "starting_structure": "a measured one from the Crystallography Open Database", "before_relaxation": {"space_group": "Pm-3n", "cell": {"a": 10.676}, "sites": [["Ba", "2a", 0, 0, 0], ["Ba", "6c", 0.25, 0, 0.5], ["Cu", "6d", 0.25, 0.5, 0], ["Ge", "16i", 0.1832, 0.1832, 0.1832], ["Ge", "24k", 0, 0.1194, 0.3148]]}}, "values": {"volume_Å3_per_atom": 21.48, "density_g_per_cm3": 6.28, "formation_energy_eV_per_atom": -0.331, "band_gap_eV": 0.0, "magnetic_order": "none"}, "measured": ["Measured at an unlisted temperature: a = 10.676 Å (Johnsen et al., Chemistry of Materials 18, 4633, 2006; COD 4002394). The relaxed volume is 4.7% smaller. In the measured cell, the relaxed fractional coordinates put every atom within 0.04 Å of its measured place."], "notes_on_the_results": {"notes": ["Relaxed Ba₄Cu₃Ge₂₀: space group Pm-3n, 54 atoms in the primitive cell, 21.48 Å³ per atom, 6.28 g/cm³", "Neighbours: Ba1 has 20 Ge (8 at 3.33 and 12 at 3.57 Å). Ba2 has 20 Ge (8 at 3.48, 8 at 3.91 and 4 at 4.06 Å) and 4 Cu at 3.71 Å. Cu has 4 Ge at 2.35 Å and 4 Ba at 3.71 Å. Ge1 has 4 Ge (1 at 2.44 and 3 at 2.48 Å), 4 Ba (1 at 3.33 and 3 at 3.91 Å) and 3 Cu at 3.91 Å [6 more Ge at 3.85 to 3.92 Å]. Ge2 has 1 Cu at 2.35 Å, 3 Ge (2 at 2.48 and 1 at 2.52 Å) and 4 Ba (2 at 3.48, 1 at 3.57 and 1 at 4.06 Å) [7 more Ge at 3.82 to 3.98 Å].", "Formation energy: −0.331 eV per atom, from bcc Ba (space group Im-3m), fcc Cu (space group Fm-3m) and Ge (space group Fd-3m).", "Magnetism: no moments survive from a start with parallel spins.", "Band gap (LDA): none, so it is a metal. The density of states at the Fermi level, averaged over about 0.1 eV, is 0.29 per eV per atom."]}, "run_times": {"this_calculation": ["The learned potential PET-MAD, first guess at the structure, which DFT may not use (54 atoms): 14 s on 4 vCPUs (AMD EPYC).", "LDA single point, 3 runs (54 atoms): from 21 s (5×5×5 k-mesh) to 47 s (3×3×3 k-mesh, spin-polarised) on 16 vCPUs, summing to 1.8 min.", "LDA single point (54 atoms, 32 k-points, light settings): 64 s on 4 vCPUs (AMD EPYC).", "LDA relaxation (54 atoms, 32 k-points, 4 steps): 27 s on 16 vCPUs (Intel Xeon).", "LDA single point with band energies (54 atoms, 54 k-points, bands at 19 k-points): 1.8 min on 16 vCPUs (Intel Xeon).", "Together these used 70 vCPU-minutes."]}}